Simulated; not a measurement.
{"formula": "Sc3Au3Sb4", "space_group": "I-43d", "property": "elastic stiffness", "method": {"name": "r²SCAN, from the stresses under strains of about 1% with the atoms relaxed, at 0 K", "program": "dft", "known_error": "In our tests of r²SCAN on semiconductors and insulators without moments, the bulk modulus was typically 6% from the measured one (167 crystals), and the shear modulus 4%, mostly too high (57)."}, "notes": ["The constants are the independent ones, in Voigt's notation.", "The first three moduli are a polycrystal's, as Hill's means of Reuss's and Voigt's bounds, and they give the sound speeds and the Debye temperature. The hydrostatic bulk modulus is a single crystal's, in the limit of zero pressure. The minimum conductivity is Cahill's estimate of what vibrations alone would carry in the same solid fully disordered, at high temperature, and isn't the crystal's.", "An elastically stable crystal can still have unstable vibrations.", "The values leave out spin–orbit coupling."], "caution": "The crystal's structure or ground state is in some doubt; see the notes after the results.", "values": {"bulk_modulus_GPa": 90.1, "shear_modulus_GPa": 35.1, "young_modulus_GPa": 93.1, "poisson_ratio": 0.33, "elastically_stable": true, "elastic_constants_GPa": {"C11": 144, "C12": 63.3, "C44": 32.0}, "density_g_per_cm3": 9.01, "hydrostatic_bulk_modulus_GPa": 90.1, "bulk_modulus_bounds_GPa": [90.1, 90.1], "shear_modulus_bounds_GPa": [34.9, 35.3], "universal_anisotropy_index": 0.06, "bulk_over_shear_modulus": 2.57, "young_moduli_along_x_y_z_GPa": [105, 105, 105], "linear_compressibilities_along_x_y_z_per_TPa": [3.7, 3.7, 3.7], "longitudinal_sound_speed_km_per_s": 3.9, "transverse_sound_speed_km_per_s": 1.97, "mean_sound_speed_km_per_s": 2.21, "debye_temperature_K": 234, "minimum_lattice_thermal_conductivity_W_per_m_K": 0.55}, "structure": {"cell": {"a": 9.635}, "sites": [["Sc", "12a", 0.375, 0, 0.25], ["Au", "12b", 0.875, 0, 0.25], ["Sb", "16c", 0.0914, 0.0914, 0.0914]], "relaxed_in": "r²SCAN", "starting_structure": "a calculated one from the Alexandria database"}, "ground_state": {"method": "r²SCAN", "program": "dft", "energy_above_hull_meV_per_atom": 47, "magnetic_order": "none"}, "notes_on_the_results": {"notes": ["The remaining notes are on the crystal's structure and ground state.", "Without spin–orbit coupling, a narrow gap in r²SCAN of a compound of Sb, Te, Hg or Tl can be too wide as well as too narrow."]}, "run_times": {"this_property": ["r²SCAN relaxation in a fixed cell for the elastic constants, 3 runs (20 atoms, 5×5×5 k-mesh): from 12 s (1 step) to 57 s (4 steps) on 16 vCPUs (AMD EPYC), summing to 2.0 min.", "r²SCAN single point for the elastic constants (20 atoms, 5×5×5 k-mesh): 24 s on 4 vCPUs (AMD EPYC).", "Together these used 33 vCPU-minutes."]}}